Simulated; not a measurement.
{"formula": "Al2Sn2Se5", "space_group": "C2/m", "property": "electric field gradients and quadrupole couplings", "method": {"name": "r²SCAN+rVV10", "program": "dft", "known_error": "In our tests on 74 crystals, 83 quadrupole couplings of various elements lay typically 10% from the measured ones, and within 25% four times in five, though small ones can be far off."}, "notes": ["The gradients are for atoms at rest. Vzz is the tensor's principal value of largest size. A coupling is the size of eQVzz/h, for the isotope's tabulated quadrupole moment Q (Stone, IAEA, INDC(NDS)-0833, 2021). A site's number counts its element's sites in the structure's order.", "Spin–orbit coupling is left out, which can move the gradients at and beside Sn. In our tests it moved some heavy elements' by next to nothing, and Bi's in Bi₂Se₃ by over half."], "caution": "Some of these results are doubtful; see the notes after them.", "values": {"sites": {"Al": {"Vzz_1e21_V_per_m2": -2.61, "asymmetry": 0.19, "Vzz_axis": "towards a neighbouring Se", "isotope": "27Al", "quadrupole_coupling_size_MHz": 9.24, "highest_NQR_line_MHz": 2.75}, "Sn": {"Vzz_1e21_V_per_m2": -2.43, "asymmetry": 0.42}, "Se1": {"Vzz_1e21_V_per_m2": -25.3, "asymmetry": 0.03}, "Se2": {"Vzz_1e21_V_per_m2": -19.1, "asymmetry": 0.53}, "Se3": {"Vzz_1e21_V_per_m2": 6.79, "asymmetry": 0.99}}}, "structure": {"cell": {"a": 15.021, "b": 3.971, "c": 9.963, "beta": 118.08}, "sites": [["Al", "4i", 0.2201, 0, 0.6006], ["Sn", "4i", 0.408, 0, 0.0961], ["Se", "2a", 0, 0, 0], ["Se", "4i", 0.2245, 0, 0.8334], ["Se", "4i", 0.3668, 0, 0.5567]], "relaxed_in": "r²SCAN+rVV10", "starting_structure": "a calculated one from the Alexandria database"}, "ground_state": {"method": "r²SCAN+rVV10", "program": "dft", "energy_above_hull_meV_per_atom": 134, "magnetic_order": "none"}, "notes_on_the_results": {"notes": ["By Löwdin's projections, Al's p orbital along the axis of Vzz holds 0.58 electrons, and the two across it 0.52 each on average. These counts move charge from anions to cations, so they compare only between sites with like neighbours, and to about 0.03 electron. In our tests an imbalance of under 0.2 electron followed the gradient poorly.", "Where the asymmetry is near 1, Vzz's sign and axis say little.", "The remaining notes are on the crystal's structure and ground state.", "At its size, the gap in r²SCAN+rVV10 is typically 20 to 40% too narrow, by our tests, and can be under half the real one."]}, "run_times": {"this_property": ["r²SCAN+rVV10 single point with electric field gradients (9 atoms, 160 k-points): 18 s on 4 vCPUs (AMD EPYC).", "r²SCAN+rVV10 single point (9 atoms, 160 k-points): 25 s on 4 vCPUs (AMD EPYC).", "Together these used 2.9 vCPU-minutes."]}}